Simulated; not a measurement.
{"material": "SrAl2Si2", "space_group": "P-3m1 (164)", "method": "Plane-wave PAW DFT in our DFT code, on a perfect, fully ordered crystal, which may really be disordered, or stable only at another pressure or temperature. The main method, r²SCAN, relaxed it at 0 K within its space group, and searched its primitive cell for a lower electronic or magnetic state. Its Fermi surface is in r²SCAN, PBEsol, LAK (the meta-GGA of Lebeda, Aschebrock and Kümmel), HSE06 and r²SCAN with spin–orbit coupling, all from that structure and any moments, with no further search. Spin–orbit coupling is left out unless it's named. The interpolated bands were cut into sheets at a row of energies, for a thermal mean at 295 K, and Chambers's formula was summed over the electrons' semiclassical orbits on them, without magnetic breakdown. Except in any section on phonons, the scattering isn't calculated. Every state is assumed to have either the same mean free path λ or the same relaxation time, whose size then cancels from the weak-field Hall coefficient. The Hall tensors for assumed scattering in r²SCAN, PBEsol, LAK, HSE06 and r²SCAN with spin–orbit coupling, at 295 K, and any bands' parts of them, come instead from further runs, in which our own code summed the weak-field limit of Chambers's formula over the sheets' triangles, with no orbits. Those sheets were cut at the usual accuracy.", "definitions": "The Hall tensor R is that of E = (R B) × J, and is negative for electrons. Its mean is a third of its trace. The Hall density is 1/|eR|, from that mean, and counts the carriers only for a single round pocket. ρλ is the resistivity times an equal path, and its mean is that of the mean conductivity. The Hall mobility is the size of the mean R over the mean resistivity, so in an anisotropic metal it mixes directions. It's left out where the anisotropy is extreme, or puts it above the mobility for every choice of axes. The ballistic conductance is per area of the named plane. x lies along a, y in the plane of a and b, and z at right angles to both.", "tests": "Our tests, as shares of a Hall tensor's largest component (or of 0.5e-10 m³/C, if that is more), for assumed scattering: in the main method, finer meshes and sheets moved about 4,000 metals' tensors at 0 K by a median 0.3%, about one in 100 by over 10%, and the worst by 56%. Our own sum over the triangles stands in for the orbits where the usual sheets failed, where ρλ differs over tenfold between directions, or where the tensors at 0 and 295 K lie very far apart. In PBEsol, VASP with BoltzTraP2 repeated 131 cells of up to 8 atoms within a median 2.5% for equal paths and 5% for equal times, though a tenth were over about 20% off, and the worst 73%. The finer settings moved the mean transverse magnetoresistance at 100 T nm by a median 0.3% of itself and up to 20%, where it's over 0.001%. HSE06's k-mesh is twice as coarse as the others', and neither it nor the phonons' meshes were tested.", "lab_check": "Our Hall coefficients missed their lab check, which was fixed beforehand for equal paths. In 15 nonmagnetic compounds at room temperature, two of them silicides and none an aluminide, the main method's differed from the measured ones by a median 59%, with one sign wrong, and 5 of 14 elements' signs were wrong too. For equal times the compounds' differed by 57%, with no sign wrong. With the phonons' own scattering they differed by 39%, with no sign wrong, in the 14 that gave a value. Most of the measurements are of films or were read off figures, and three doubtful ones were left out. Other studies of three of our worst misses, which we looked for only afterwards, differ from those used by up to tenfold and lie nearer to ours, so these figures may overstate our errors up to twofold.", "series": ["Crystals in P-3m1 with 2 Al, 2 Si and 1 X in the primitive cell: Hall coefficients", "Crystals in P-3m1 with 2 Al, 1 Sr and 2 X in the primitive cell: Hall coefficients"], "doubts": ["Some of these results are doubtful; see the notes after them."], "with_the_phonons'_scattering": "Its phonons weren't calculated, so its stability is unchecked too.", "Hall_coefficient_at_295_K_for_assumed_scattering_1e-10_m3_C": {"r²SCAN": {"equal_mean_free_paths": {"field along a": -37.0, "field along c": -28.2, "mean": -34.1}, "equal_relaxation_times": {"field along a": -6.76, "field along c": 14.3, "mean": 0.255}}, "PBEsol": {"equal_mean_free_paths": {"field along a": -3.31, "field along c": -11.3, "mean": -5.97}, "equal_relaxation_times": {"field along a": -11.3, "field along c": -5.01, "mean": -9.17}}, "LAK": {"equal_mean_free_paths": {"field along a": -40.8, "field along c": -7.36, "mean": -29.7}, "equal_relaxation_times": {"field along a": 279.0, "field along c": 422.0, "mean": 327.0}}, "HSE06": {"equal_mean_free_paths": {"field along a": -95.9, "field along c": -71.3, "mean": -87.7}, "equal_relaxation_times": {"field along a": 51.5, "field along c": 108.0, "mean": 70.4}}, "r²SCAN with spin–orbit coupling": {"equal_mean_free_paths": {"field along a": -36.5, "field along c": -30.0, "mean": -34.4}, "equal_relaxation_times": {"field along a": -8.91, "field along c": 9.74, "mean": -2.69}}}, "its_mean_for_equal_paths": {"sign": "All 5 methods with a value have it negative, though they share that assumption.", "range_across_methods_1e-10_m3_C": 81.7, "as_percent_of_their_mean_size": 210.0, "equal_times_give_the_opposite_sign_in": ["r²SCAN", "LAK", "HSE06"]}, "from_that_mean": {"PBEsol": {"sign": "as of electrons", "Hall_density_1e22_per_cm3": 1.04, "Hall_density_per_atom": 0.236, "Hall_mobility_for_each_nm_of_path_cm2_V_s": 0.945}, "r²SCAN with spin–orbit coupling": {"sign": "as of electrons", "Hall_density_1e22_per_cm3": 0.182, "Hall_density_per_atom": 0.0411, "Hall_mobility_for_each_nm_of_path_cm2_V_s": 2.39}}, "by_band_in_r²SCAN_for_equal_paths": {"about": "The bands near the Fermi level, upwards in energy, but for those with next to no part. Two that a screw axis sticks together on a face of the zone count as one.", "bands": [{"percent_of_the_conductivity": 0.0, "part_of_the_mean_Hall_coefficient_1e-10_m3_C": 0.067}, {"percent_of_the_conductivity": 10.4, "part_of_the_mean_Hall_coefficient_1e-10_m3_C": 27.0}, {"percent_of_the_conductivity": 32.4, "part_of_the_mean_Hall_coefficient_1e-10_m3_C": 56.1}, {"percent_of_the_conductivity": 57.2, "part_of_the_mean_Hall_coefficient_1e-10_m3_C": -117.0}]}, "magnetoresistance": {"about": "The rise of the resistivity in a field, in % and to no finer than 0.001, for equal paths. It depends only on the field times the path. A mean is over fields and currents along x, y and z. These values have no lab check.", "transverse_mean": {"r²SCAN": {"100 T nm": 3.4, "1000 T nm": 150.0}, "PBEsol": {"100 T nm": 2.4, "1000 T nm": 84.0}, "LAK": {"100 T nm": 8.5, "1000 T nm": 340.0}, "HSE06": {"100 T nm": 6.2, "1000 T nm": 260.0}, "r²SCAN with spin–orbit coupling": {"100 T nm": 3.3, "1000 T nm": 140.0}}, "longitudinal_mean": {"r²SCAN": {"100 T nm": 1.1, "1000 T nm": 16.0}, "PBEsol": {"100 T nm": 0.79, "1000 T nm": 14.0}, "LAK": {"100 T nm": 2.3, "1000 T nm": 20.0}, "HSE06": {"100 T nm": 1.8, "1000 T nm": 19.0}, "r²SCAN with spin–orbit coupling": {"100 T nm": 0.99, "1000 T nm": 16.0}}, "in_r²SCAN_at_100_T_nm": {"field along x": {"current along x": 0.9, "current along y": 3.0, "current along z": 2.4}, "field along y": {"current along x": 3.0, "current along y": 0.96, "current along z": 2.5}, "field along z": {"current along x": 4.7, "current along y": 4.7, "current along z": 1.3}}}, "Fermi_surface": {"r²SCAN": {"rho_lambda_1e-16_ohm_m2": {"along a": 113.0, "along c": 313.0, "mean": 143.0}, "mean_speed_1e5_m_s": 4.11, "ballistic_conductance_1e15_S_m2": {"(0001)": 0.0328, "(10-10)": 0.0602, "(11-20)": 0.0609, "(10-11)": 0.0565}}, "PBEsol": {"rho_lambda_1e-16_ohm_m2": {"along a": 50.9, "along c": 123.0, "mean": 63.2}, "mean_speed_1e5_m_s": 5.15, "ballistic_conductance_1e15_S_m2": {"(0001)": 0.0795, "(10-10)": 0.135, "(11-20)": 0.137, "(10-11)": 0.127}}, "LAK": {"rho_lambda_1e-16_ohm_m2": {"along a": 826.0, "along c": 2200.0, "mean": 1040.0}, "mean_speed_1e5_m_s": 2.72, "ballistic_conductance_1e15_S_m2": {"(0001)": 0.00456, "(10-10)": 0.00824, "(11-20)": 0.00833, "(10-11)": 0.00775}}, "HSE06": {"rho_lambda_1e-16_ohm_m2": {"along a": 308.0, "along c": 853.0, "mean": 391.0}, "mean_speed_1e5_m_s": 3.3, "ballistic_conductance_1e15_S_m2": {"(0001)": 0.0119, "(10-10)": 0.022, "(11-20)": 0.0223, "(10-11)": 0.0207}}, "r²SCAN with spin–orbit coupling": {"rho_lambda_1e-16_ohm_m2": {"along a": 113.0, "along c": 311.0, "mean": 144.0}, "mean_speed_1e5_m_s": 4.1, "ballistic_conductance_1e15_S_m2": {"(0001)": 0.0328, "(10-10)": 0.0601, "(11-20)": 0.0608, "(10-11)": 0.0565}}}, "at_0_K": {"Hall_coefficient_1e-10_m3_C": {"r²SCAN": {"equal_mean_free_paths": {"field along a": -45.9, "field along c": -31.3, "mean": -41.0}, "equal_relaxation_times": {"field along a": -2.5, "field along c": 19.7, "mean": 4.9}}, "PBEsol": {"equal_mean_free_paths": {"field along a": -7.92, "field along c": -11.5, "mean": -9.11}, "equal_relaxation_times": {"field along a": -12.3, "field along c": -4.07, "mean": -9.55}}, "LAK": {"equal_mean_free_paths": {"field along a": -16000.0, "field along c": -11100.0, "mean": -14300.0}, "equal_relaxation_times": {"field along a": 13400.0, "field along c": 16000.0, "mean": 14300.0}}, "HSE06": {"equal_mean_free_paths": {"field along a": -222.0, "field along c": -157.0, "mean": -201.0}, "equal_relaxation_times": {"field along a": 114.0, "field along c": 179.0, "mean": 136.0}}, "r²SCAN with spin–orbit coupling": {"equal_mean_free_paths": {"field along a": -45.2, "field along c": -33.1, "mean": -41.2}, "equal_relaxation_times": {"field along a": -4.92, "field along c": 14.7, "mean": 1.63}}}, "largest_change_of_a_component_with_finer_meshes_and_sheets_in_r²SCAN": {"equal_mean_free_paths": {"1e-10_m3_C": 0.37, "percent_of_the_largest_component": 0.8}, "equal_relaxation_times": {"1e-10_m3_C": 0.16, "percent_of_the_largest_component": 0.8}}}, "copper_calculated_likewise": {"Hall_coefficient_at_295_K_1e-10_m3_C": {"with_the_phonons'_scattering": {"r²SCAN": -0.399, "PBEsol": -0.389, "RPBE": -0.477}, "equal_mean_free_paths": {"r²SCAN": -0.357, "PBEsol": -0.358, "LAK": -0.35, "HSE06": -0.375}, "equal_relaxation_times": {"r²SCAN": -0.452, "PBEsol": -0.453, "LAK": -0.444, "HSE06": -0.472}}, "transverse_magnetoresistance_at_100_T_nm_percent": {"r²SCAN": 0.027, "PBEsol": 0.027, "LAK": 0.027, "HSE06": 0.028}}, "structure_in_r²SCAN": {"conventional_cell": {"lengths_A": [4.1899, 4.1899, 7.4436], "angles_deg": [90.0, 90.0, 120.0]}, "primitive_vectors_A": [[4.1899, 0.0, 0.0], [-2.095, 3.6286, 0.0], [0.0, 0.0, 7.4436]], "fractional_sites": [["Sr", 0.0, 0.0, 0.0], ["Al", 0.3333, 0.6667, 0.3756], ["Al", 0.6667, 0.3333, 0.6244], ["Si", 0.3333, 0.6667, 0.7226], ["Si", 0.6667, 0.3333, 0.2774]]}, "notes_on_the_results": {"doubts": ["In LAK and HSE06 its Fermi surface is small, so a slight shift of its bands or slight doping could change these values greatly.", "The mean Hall coefficient's sign depends on the scattering: r²SCAN's for equal paths is the opposite of that for equal times, and so may be wrong.", "In r²SCAN its bands' parts of the mean Hall coefficient for equal paths nearly cancel, so unequal scattering could change even its sign.", "In r²SCAN its ρλ differs 2.8-fold between directions, so a polycrystal's Hall coefficient can lie far from this mean.", "In LAK the Hall tensor's terms change sharply with energy, which our row of energies may not resolve, so at 295 K it may be 10% off or more."]}, "run_times": ["r²SCAN relaxation of the crystal, with a search for lower electronic states, in our DFT code (5 atoms): 40 s on 32 vCPUs (AMD EPYC).", "r²SCAN Fermi sheets at 295 K, with their orbits in a magnetic field, in our DFT code (5 atoms): 50 s on 16 vCPUs (AMD EPYC).", "r²SCAN Fermi sheets at 0 K, with their orbits in a magnetic field, in our DFT code, 2 runs (5 atoms): 14 to 15 s each on 16 vCPUs (AMD EPYC, Intel Xeon).", "PBEsol Fermi sheets at 295 K, with their orbits in a magnetic field, in our DFT code (5 atoms): 53 s on 16 vCPUs (AMD EPYC).", "PBEsol Fermi sheets at 0 K, with their orbits in a magnetic field, in our DFT code (5 atoms): 8 s on 16 vCPUs (AMD EPYC).", "LAK Fermi sheets at 295 K, with their orbits in a magnetic field, in our DFT code (5 atoms): 35 s on 16 vCPUs (AMD EPYC).", "LAK Fermi sheets at 0 K, with their orbits in a magnetic field, in our DFT code (5 atoms): 33 s on 16 vCPUs (Intel Xeon).", "HSE06 Fermi sheets at 295 K, with their orbits in a magnetic field, in our DFT code (5 atoms): 40 s on 16 vCPUs (AMD EPYC).", "HSE06 Fermi sheets at 0 K, with their orbits in a magnetic field, in our DFT code (5 atoms): 31 s on 16 vCPUs (Intel Xeon).", "r²SCAN with spin–orbit coupling Fermi sheets at 295 K, with their orbits in a magnetic field, in our DFT code (5 atoms): 94 s on 16 vCPUs (Intel Xeon).", "r²SCAN with spin–orbit coupling Fermi sheets at 0 K, with their orbits in a magnetic field, in our DFT code (5 atoms): 14 s on 16 vCPUs (AMD EPYC).", "r²SCAN Fermi sheets at 295 K, for the sum over their triangles, in our DFT code (5 atoms): 97 s on 16 vCPUs (Intel Xeon).", "PBEsol Fermi sheets at 295 K, for the sum over their triangles, in our DFT code (5 atoms): 46 s on 16 vCPUs (AMD EPYC).", "LAK Fermi sheets at 295 K, for the sum over their triangles, in our DFT code (5 atoms): 127 s on 16 vCPUs (Intel Xeon).", "HSE06 Fermi sheets at 295 K, for the sum over their triangles, in our DFT code (5 atoms): 110 s on 16 vCPUs (Intel Xeon).", "r²SCAN with spin–orbit coupling Fermi sheets at 295 K, for the sum over their triangles, in our DFT code (5 atoms): 60 s on 16 vCPUs (AMD EPYC)."]}